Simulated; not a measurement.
{"formula": "Co3NiN", "space_group": "Pm-3m", "property": "band gap", "method": {"name": "HSE06, without phonons or spin–orbit coupling", "program": "dft", "known_error": "In our tests HSE06 left no gap in two magnets that are measured to have one of about 1 eV or more."}, "notes": ["The calculation keeps the crystal's symmetry, so it could miss a gap that needs orbitals or charges to order, or atoms to pair.", "The remaining notes are on the crystal's structure and ground state.", "r²SCAN can give a metal moments that are too large, or that the real one lacks, and can choose the wrong order."], "caution": "Some of these results are doubtful; see the notes after them.", "structure": {"cell": {"a": 3.702}, "sites": [["Co", "3c", 0, 0.5, 0.5], ["Ni", "1a", 0, 0, 0], ["N", "1b", 0.5, 0.5, 0.5]], "relaxed_in": "r²SCAN", "starting_structure": "a calculated one from the Alexandria database"}, "values": {"band_gap_eV": 0.0}, "ground_state": {"method": "r²SCAN", "program": "dft", "energy_above_hull_meV_per_atom": 97, "band_gap_eV": 0.0, "magnetic_order": "ferromagnetic"}, "notes_on_the_results": {"notes": ["Neither spin has a gap at the Fermi level in HSE06.", "HSE06's state is the lower of two that were found with the d or f orbitals filled differently, by 45 meV per atom."]}, "run_times": {"this_property": ["HSE06 single point with band energies (5 atoms, 250 k-points, bands at 8 k-points, spin-polarised): 2.5 min on 16 vCPUs (AMD EPYC).", "PBEsol+U single point (5 atoms, 54 k-points, spin-polarised): 4 s on 4 vCPUs (AMD EPYC).", "PBEsol+U search for the lowest filling of the orbitals (5 atoms, 54 k-points, spin-polarised, light settings): 57 s on 4 vCPUs (AMD EPYC).", "PBEsol+U single point, 2 runs (5 atoms, 54 k-points, spin-polarised): 5 s each on 4 vCPUs.", "HSE06 single point with band energies (5 atoms, 250 k-points, bands at 8 k-points, spin-polarised): 21 s on 16 vCPUs (AMD EPYC).", "Together these used 50 vCPU-minutes."]}}